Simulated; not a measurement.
{"material": "amorphous Ge₂₅Te₆₆Se₉", "family": "selector and phase-change alloys", "design": {"base": "Te", "second": "Se", "second_percent": 9, "third": "Ge", "third_percent": 25, "fourth": null, "fourth_percent": 0}, "nominal_atomic_percent": {"Ge": 25.0, "Se": 9.0, "Te": 66.0}, "method": "One cell of this glass, which learned potentials quenched from the melt and DFT then relaxed. One cell's values scatter about the glass's. The melts were cooled under a load, which was chosen to bring six trial glasses near their measured densities. So fast a quench leaves more disorder than a real glass has, and the composition may really crystallise or unmix. VASP then calculated the cells in r²SCAN+rVV10 at one k-point, without spin. A cell counts as relaxed if no force is over 0.15 eV/Å. A learned potential proposes how the ions follow a strain or a field, and directions in which it slides are pinned. That can leave one cell's modulus a fifth too high. The moduli are Voigt's averages, an upper bound. Neighbours are counted within 0.4 Å of the sum of their covalent radii but not across four-membered rings, and their means are over the atoms. The mean bond length averages each kind of bond's median. The formation energy is from the elements' crystals and molecules, whose runs had their own cutoff and k-meshes, with no correction. The electrons' responses are plain r²SCAN's. The spectrum is of independent electrons on a finer mesh, with the empty bands raised by HSE06's shift. Tauc's line is fitted where α is 100,000 to 400,000 per cm. The index is at 1550 nm, from that spectrum alone. The index leaves out the defects' absorption, below the Tauc gap or under 0.25 eV in r²SCAN. A nearly gapless cell's index can be a fifth from the others'.", "check_against_measurements": {"summary": "Against measurements on chalcogenide films and glasses, this method's mean error, and its root-mean-square error in a change, were: density 3% low and 4% (32 cases, and 1 with no value); Young's modulus 14% low and 20% (32 cases); index 7% high and 11% (18 cases); dielectric constant κ 4% high and 24% (8 cases, and 2 with no value); Tauc gap 22% low and 29% (27 cases). Over amorphous materials of all sorts, they were 1% high and 2% for 50 bond lengths, and 1% high and 13% for 53 coordination numbers. Between like materials the Tauc gap did no better than predicting no change. There were too few cases to judge dielectric constant κ. No formation energy or thermal conductivity was compared.", "properties": {"density": {"bar": "met", "least_change_taken_as_resolved": "10%"}, "Young's modulus": {"bar": "missed, with an error in a change of 20%, against a bar of 13% and 44% for predicting no change", "least_change_taken_as_resolved": "22%"}, "refractive index": {"bar": "missed, with an error in a change of 11%, against a bar of 3.5% and 22% for predicting no change", "least_change_taken_as_resolved": "13%"}, "mean bond length": {"bar": "missed, with an error in a change of 2.7% among films, against a bar of 2% and 22% for predicting no change", "least_change_taken_as_resolved": "4%"}, "mean coordination number": {"bar": "missed, with an error in a change of 13% (15% among films), against a bar of 10% and 69% for predicting no change", "least_change_taken_as_resolved": "17%"}}, "failed": {"Tauc gap, between like materials": "an error in a change of 29%, against a bar of 9% and 24% for predicting no change"}}, "atoms_in_the_cell": {"Ge": 25, "Se": 9, "Te": 66}, "density_g_per_cm3": 5.28, "youngs_modulus_gpa": 19.613, "mean_coordination": 2.58, "mean_bond_length_angstrom": 2.641, "formation_energy_ev_per_atom": 0.032, "bulk_modulus_gpa": 16.379, "shear_modulus_gpa": 7.541, "failures": [], "structure_from_the_learned_potential": {"cubic_cell_side_angstrom": 14.929, "positions_angstrom": {"Ge": [[1.172, 1.7, 11.556], [12.967, 2.369, 4.733], [10.326, 7.613, 9.284], [13.072, 8.229, 0.969], [11.876, 7.989, 12.576], [2.349, 10.833, 2.941], [7.27, 7.472, 12.32], [14.425, 8.846, 4.223], [7.467, 10.143, 9.31], [8.015, 5.512, 3.636], [6.804, 2.51, 4.18], [9.626, 6.702, 0.615], [10.607, 11.249, 7.865], [2.524, 12.928, 6.403], [9.048, 14.143, 1.708], [2.184, 9.186, 6.875], [4.491, 14.774, 12.193], [4.538, 8.03, 9.852], [5.479, 12.777, 3.831], [8.102, 14.207, 14.37], [12.239, 14.477, 7.357], [12.028, 5.168, 10.232], [11.631, 5.991, 3.938], [4.805, 0.264, 8.939], [4.234, 5.04, 3.489]], "Se": [[3.681, 7.424, 7.695], [5.234, 10.315, 10.067], [9.835, 5.29, 9.286], [5.664, 13.532, 10.376], [9.734, 5.465, 5.27], [10.604, 8.717, 14.77], [12.677, 7.494, 9.701], [7.878, 3.639, 2.222], [8.244, 7.528, 2.381]], "Te": [[6.478, 10.639, 2.765], [13.855, 1.293, 13.151], [8.674, 11.1, 4.34], [6.306, 6.163, 10.31], [7.838, 1.752, 13.725], [13.356, 4.86, 5.533], [7.705, 2.309, 10.454], [9.182, 9.146, 11.206], [2.851, 1.113, 4.503], [13.754, 10.913, 0.496], [1.504, 13.173, 14.036], [14.457, 7.55, 13.427], [4.256, 3.83, 13.657], [10.207, 1.158, 7.359], [10.793, 1.159, 1.448], [12.706, 10.962, 9.393], [7.279, 8.678, 7.142], [2.507, 5.034, 10.86], [14.199, 2.353, 2.426], [9.906, 12.924, 13.063], [14.918, 11.386, 3.921], [1.902, 5.182, 4.6], [0.217, 9.674, 11.747], [10.42, 12.003, 2.318], [13.739, 3.495, 9.226], [4.52, 2.437, 2.703], [11.657, 12.431, 5.815], [3.628, 9.358, 4.695], [1.914, 13.954, 11.348], [7.293, 3.21, 7.867], [5.248, 12.621, 6.422], [2.239, 1.972, 14.044], [0.802, 5.339, 8.688], [10.523, 1.433, 4.572], [2.563, 3.151, 6.389], [2.263, 9.381, 0.716], [14.476, 14.57, 2.381], [5.718, 8.735, 13.959], [7.416, 14.681, 3.68], [10.033, 8.801, 6.865], [14.294, 0.842, 6.401], [0.606, 7.37, 2.418], [8.348, 5.476, 13.603], [12.831, 10.959, 12.765], [11.757, 5.044, 12.898], [14.691, 8.154, 6.674], [1.979, 11.205, 8.429], [4.952, 6.591, 1.538], [3.277, 11.054, 13.592], [2.747, 7.644, 11.722], [11.555, 5.094, 1.473], [5.925, 12.837, 14.17], [6.034, 5.507, 5.322], [10.649, 1.535, 13.112], [10.685, 1.969, 10.319], [3.321, 13.22, 2.434], [11.862, 8.647, 3.694], [12.62, 13.716, 9.831], [14.341, 4.043, 13.451], [7.932, 10.848, 13.848], [6.363, 0.681, 6.929], [12.384, 13.79, 0.612], [8.524, 12.469, 8.826], [4.655, 2.243, 10.622], [2.749, 5.574, 0.289], [2.334, 0.032, 8.231]]}}, "structure_relaxed_by_dft": {"cubic_cell_side_angstrom": 15.1, "positions_angstrom": {"Ge": [[1.429, 1.717, 11.92], [12.982, 2.378, 4.866], [10.4, 7.702, 9.526], [13.311, 8.344, 1.049], [11.936, 8.281, 12.859], [2.372, 10.875, 2.955], [7.397, 7.597, 12.504], [14.604, 8.897, 4.362], [7.533, 10.278, 9.418], [8.094, 5.483, 3.55], [6.949, 2.462, 4.128], [9.794, 6.772, 0.653], [10.754, 11.314, 7.952], [2.605, 13.052, 6.451], [8.987, 14.3, 1.643], [2.304, 9.282, 6.988], [4.601, 14.897, 12.116], [4.596, 8.164, 9.995], [5.522, 12.868, 3.855], [8.119, 14.407, 14.399], [12.432, 14.489, 7.397], [12.264, 5.368, 10.503], [11.694, 6.054, 4.048], [4.825, 0.386, 8.901], [4.235, 4.987, 3.44]], "Se": [[3.924, 7.603, 7.758], [5.337, 10.425, 10.276], [10.003, 5.331, 9.732], [5.705, 13.717, 10.169], [9.748, 5.413, 5.258], [10.772, 8.831, 15.084], [12.791, 7.658, 9.813], [7.965, 3.636, 2.092], [8.339, 7.549, 2.376]], "Te": [[6.599, 10.732, 2.82], [14.169, 1.472, 13.39], [8.84, 11.245, 4.316], [6.359, 6.289, 10.505], [8.017, 1.811, 13.728], [13.391, 4.884, 5.646], [7.68, 2.373, 10.504], [9.24, 9.378, 11.386], [2.781, 1.062, 4.358], [13.769, 11.048, 0.725], [1.659, 13.274, 14.152], [14.544, 7.796, 13.558], [4.38, 3.844, 13.851], [10.211, 0.746, 7.421], [10.718, 1.181, 1.402], [12.825, 11.043, 9.567], [7.371, 8.721, 7.309], [2.484, 5.205, 11.007], [14.214, 2.368, 2.55], [9.957, 13.146, 13.119], [0.002, 11.446, 3.958], [1.904, 5.084, 4.543], [0.105, 10.139, 12.118], [10.538, 12.273, 2.278], [13.81, 3.513, 9.566], [4.605, 2.385, 2.697], [11.861, 12.425, 5.869], [3.705, 9.528, 4.781], [1.942, 14.116, 11.447], [7.206, 3.452, 7.974], [5.339, 12.878, 6.468], [2.857, 1.568, 14.26], [0.811, 5.207, 8.827], [10.604, 1.216, 4.725], [2.452, 3.013, 6.308], [2.216, 9.458, 0.72], [14.507, 14.767, 2.449], [5.869, 8.833, 14.169], [7.434, 14.782, 3.711], [10.132, 8.813, 7.05], [14.385, 0.913, 6.538], [0.626, 7.487, 2.509], [8.611, 5.604, 13.715], [12.851, 11.18, 13.152], [12.06, 5.216, 13.163], [15.016, 8.144, 6.792], [2.055, 11.345, 8.487], [4.92, 6.594, 1.526], [3.396, 11.067, 13.78], [2.655, 7.883, 11.701], [11.624, 5.107, 1.61], [5.93, 13.021, 14.073], [6.104, 5.461, 5.231], [10.818, 1.704, 13.073], [10.773, 2.239, 10.385], [3.4, 13.22, 2.353], [12.018, 8.712, 3.882], [12.936, 13.767, 9.892], [14.613, 4.208, 13.688], [8.046, 11.052, 14.021], [6.402, 0.954, 6.91], [12.383, 14.192, 0.616], [8.595, 12.578, 8.758], [4.728, 2.306, 10.68], [2.784, 5.688, 0.091], [2.327, 0.007, 8.305]]}}, "run_times": ["melt and quench on a learned NEP in LAMMPS, and an anneal on PET-MAD-S 1.6, 6 runs (100 atoms): 846 to 1,063 s each on 4 vCPUs (AMD EPYC).", "r²SCAN+rVV10 relaxation in VASP, 6 runs (100 atoms): 739 to 3,004 s each on 16 vCPUs (AMD EPYC).", "r²SCAN response to a field in VASP, 3 runs (100 atoms): 1,398 to 4,991 s each on 16 vCPUs (AMD EPYC, Intel Xeon).", "r²SCAN+rVV10 force constants in VASP, 3 runs (100 atoms): 581 to 1,120 s each on 16 vCPUs (AMD EPYC, Intel Xeon).", "r²SCAN+rVV10 elastic constants in VASP, 6 runs (100 atoms): 825 to 1,667 s each on 16 vCPUs (AMD EPYC, Intel Xeon).", "HSE06 levels in VASP, 4 runs (100 atoms): 206 to 253 s each on 16 vCPUs (AMD EPYC, Intel Xeon).", "r²SCAN optical spectrum in VASP, 4 runs (100 atoms): 534 to 1,012 s each on 16 vCPUs (AMD EPYC).", "r²SCAN response to a field in VASP, with no result: 74 s on 16 vCPUs (Intel Xeon)."]}